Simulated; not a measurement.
{"formula": "Mg2Co2P", "space_group": "P4/mbm", "property": "electric field gradients and quadrupole couplings", "method": {"name": "r²SCAN", "program": "dft", "known_error": "In our tests on 74 crystals, none a known magnet or with a U, 83 quadrupole couplings lay typically 10% from the measured ones, but small ones can be far off, and in four salts with nearly degenerate d orbitals Fe's Mössbauer splittings were mostly 1.6 to 3 times too large."}, "notes": ["The gradients are for atoms at rest. Vzz is the tensor's principal value of largest size. A coupling is the size of eQVzz/h, for the isotope's tabulated quadrupole moment Q (Stone, IAEA, INDC(NDS)-0833, 2021).", "The gradients are those of the magnetic state, whose order, uneven filling of the orbitals or slight distortion can give a site a gradient or an asymmetry that the structure's symmetry forbids. Where it makes a site's atoms differ, the largest is given. An NQR line leaves out the hyperfine field of that order, which would split it.", "The remaining notes are on the crystal's structure and ground state.", "r²SCAN puts the magnetic metals Cr, Fe and Co too low in energy beside many of their compounds, so one that has been made can seem unstable, most of all where that element is among its competing phases.", "r²SCAN can give a metal moments that are too large, or that the real one lacks, and can choose the wrong order."], "caution": "Some of these results are doubtful; see the notes after them.", "values": {"sites": {"Mg": {"Vzz_1e21_V_per_m2": 2.12, "asymmetry": 0.33, "isotope": "25Mg", "quadrupole_coupling_size_MHz": 10.2, "highest_NQR_line_MHz": 2.99}, "Co": {"Vzz_1e21_V_per_m2": 2.54, "asymmetry": 0.44, "Vzz_axis": "at right angles to c (towards a neighbouring Co)", "isotope": "59Co", "quadrupole_coupling_size_MHz": 25.8, "highest_NQR_line_MHz": 5.41}, "P": {"Vzz_1e21_V_per_m2": 6.63, "asymmetry": 0.0}}}, "structure": {"cell": {"a": 5.761, "c": 4.198}, "sites": [["Mg", "4g", 0.1688, 0.6688, 0], ["Co", "4h", 0.3559, 0.8559, 0.5], ["P", "2b", 0, 0, 0.5]], "relaxed_in": "r²SCAN", "starting_structure": "a calculated one from the Alexandria database"}, "ground_state": {"method": "r²SCAN", "program": "dft", "energy_above_hull_meV_per_atom": 208, "magnetic_order": "antiferromagnetic"}, "notes_on_the_results": {"notes": ["By Löwdin's projections, Co's d orbitals hold 8.11 electrons, and dxy + dx²−y² − (dxz + dyz)/2 − dz² is +0.11, with z along the axis of Vzz. These counts move charge from anions to cations, so they compare only between sites with like neighbours, and to about 0.03 electron. A positive imbalance makes Vzz more positive, but uneven p orbitals, which aren't counted, often outweigh it.", "At Mg and P, a coarser mesh of k-points may change the gradient by up to a quarter, or by 0.04 × 10²¹ V/m² where it is small."]}, "run_times": {"this_property": ["r²SCAN single point with electric field gradients, 2 runs (20 atoms, spin-polarised): 19 s (288 k-points) and 48 s (640 k-points) on 16 vCPUs.", "r²SCAN single point (20 atoms, 288 k-points, spin-polarised): 44 s on 16 vCPUs (Intel Xeon).", "Together these used 30 vCPU-minutes."]}}